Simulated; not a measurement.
{"formula": "Y5RhIr4", "space_group": "P4/mmm", "property": "magnetic moments under pressure", "method": {"name": "r²SCAN, from cells of slightly less and more volume with the shape and atoms relaxed, at 0 K", "program": "dft", "known_error": "In our tests of r²SCAN on three strongly magnetic metals, the net moment's fall with pressure was within 12% of the measured one in two of them, but three times too small in YFe₂, and in 29 crystals whose d ln m/d ln V was 1 or more, another meta-GGA found no magnetic order in half, and typically differed by a factor of two in the rest."}, "notes": ["The values leave out spin–orbit coupling."], "caution": "Some of these results are doubtful; see the notes after them.", "values": {"log_moment_slope_with_log_volume": 3.7, "hydrostatic_bulk_modulus_GPa": 133}, "structure": {"cell": {"a": 3.432, "c": 16.941}, "sites": [["Y", "1a", 0, 0, 0], ["Y", "2g", 0, 0, 0.2001], ["Y", "2g", 0, 0, 0.3996], ["Rh", "1d", 0.5, 0.5, 0.5], ["Ir", "2h", 0.5, 0.5, 0.1001], ["Ir", "2h", 0.5, 0.5, 0.3012]], "relaxed_in": "r²SCAN", "starting_structure": "a calculated one from the Alexandria database"}, "ground_state": {"method": "r²SCAN", "program": "dft", "energy_above_hull_meV_per_atom": 6, "magnetic_order": "antiferromagnetic", "kind_of_order_is_decided_in_this_method": false}, "notes_on_the_results": {"notes": ["With 2% less and more volume (steps of 0.02 in ln V), and the shape and atoms relaxed, in the same magnetic order, the pressure changes by +2.78 and −2.54 GPa, which is a bulk modulus of 133 GPa. Each 1% of volume changes a by 0.32% and c by 0.36%.", "The integral of the spin density's size, which is 0.13 μB per atom, changes by −7.21% when squeezed and by +7.58% when stretched, so d ln m/d ln V is 3.70.", "Its elastic constants didn't settle whether the structure is mechanically stable, and these results are for it with its symmetry kept.", "The remaining notes are on the crystal's structure and ground state.", "The magnetic order is undecided, since the lowest states are too close to rank with confidence. DFT often gives a metal weak moments that the real one lacks, so this one's may not be real.", "The ground state leaves out spin–orbit coupling, which would change its few states at the Fermi level."]}, "run_times": {"this_property": ["r²SCAN relaxation in a fixed cell, 7 runs (20 atoms, 200 k-points, spin-polarised): from 67 s to 3.1 min (both of those: 3 steps) on 16 vCPUs, summing to 15 min."]}}